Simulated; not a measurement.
{"formula": "NiTe2", "space_group": "P-3m1", "property": "relaxed structure and ground state", "method": {"name": "optB88-vdW", "program": "VASP 6.6.1", "in_general": "The crystal is relaxed with density functional theory in VASP, a plane-wave PAW code, using optB88-vdW, a nonlocal van der Waals functional, with spin. DFT starts from a learned potential's guess (PET-MAD or PET-OMat) where that lies near the starting structure, and from the starting structure too where the guess goes far. A few collinear magnetic orders are tried wherever a moment survives, and the relaxation keeps the starting symmetry unless such an order lowers it. All this is at 0 K, for perfectly ordered crystals, without zero-point energy, spin–orbit coupling or a Hubbard U. VASP gives the energies, forces and stresses, and our own optimiser moves the atoms and the cell, with the stress corrected for the finite cutoff."}, "structure": {"cell": {"a": 3.896, "c": 5.336}, "sites": [["Ni", "1a", 0, 0, 0], ["Te", "2d", "1/3", "2/3", 0.2481]], "relaxed_in": "optB88-vdW", "starting_structure": "a measured one from the Crystallography Open Database", "before_relaxation": {"space_group": "P-3m1", "cell": {"a": 3.869, "c": 5.308}, "sites": [["Ni", "1a", 0, 0, 0], ["Te", "2d", "1/3", "2/3", 0.25]]}}, "values": {"volume_Å3_per_atom": 23.38, "density_g_per_cm3": 7.43, "formation_energy_eV_per_atom": -0.215, "band_gap_eV": 0.0, "magnetic_order": "none"}, "measured": ["Measured at an unlisted temperature: a = 3.869 Å and c = 5.308 Å (Tengner, Zeitschrift für anorganische und allgemeine Chemie 239, 126, 1938; COD 1539163). Cells that old were often given in kX units, and so may be 0.2% too short. The relaxed volume is 1.9% larger. In the measured cell, the relaxed fractional coordinates put every atom within 0.01 Å of its measured place."], "notes_on_the_results": {"notes": ["Relaxed NiTe₂: space group P-3m1, 3 atoms in the primitive cell, 23.38 Å³ per atom, 7.43 g/cm³", "Neighbours: Ni has 6 Te at 2.61 Å [NiTe₆ octahedron, angles 83 to 97°]. Te has 3 Ni at 2.61 Å. The shortest Ni–Ni distance is 3.90 Å.", "The strongest bonds, judged by their lengths, form layers, and the shortest contact between those is Te–Te at 3.51 Å.", "Formation energy: −0.215 eV per atom, from ferromagnetic fcc Ni (space group Fm-3m) and trigonal Te (space group P3_121).", "Magnetism: no moments. No lower state came from starting with parallel or opposed spins.", "Band gap (optB88-vdW): none, so it is a metal. The density of states at the Fermi level, averaged over about 0.1 eV, is 0.59 per eV per atom."]}, "run_times": {"this_calculation": ["VASP, optB88-vdW single point, 8 runs (light settings): from 17 s (3 atoms, 100 k-points, spin-polarised) to 2.1 min (6 atoms, 192 k-points, spin-polarised) on 16 vCPUs, summing to 8.7 min.", "The learned potential PET-OMat, finite-difference Hessian to precondition DFT's relaxation, 2 runs (3 atoms): 9 to 10 s each on 4 vCPUs (Intel Xeon).", "VASP, optB88-vdW relaxation, 2 runs (3 atoms, 3 steps): 62 s (288 k-points) and 2.2 min (1,920 k-points) on 16 vCPUs (AMD EPYC).", "VASP, optB88-vdW single point with band energies (3 atoms, 800 k-points, bands at 195 k-points): 87 s on 16 vCPUs (AMD EPYC).", "Together these used 3.6 vCPU-hours."]}}